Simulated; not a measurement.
{"formula": "AlN", "space_group": "P6_3mc", "property": "the elastic constants, and the bulk, shear and Young's moduli", "method": {"name": "small strains, starting from the crystal as relaxed in vdW-DF-cx", "program": "VASP 6.6.1", "run_in": "vdW-DF-cx", "as_run": ["VASP strained the relaxed crystal, in vdW-DF-cx."], "in_general": "The cell is strained slightly along each independent direction, its atoms are relaxed, and the elastic constants are read from the stresses, in the ground state's own method and magnetic order. The moduli are Hill's means for a dense polycrystal at 0 K. They say how a perfect crystal gives at first, and nothing of when it yields or breaks. Our DFT code, VASP or ABINIT gives the forces and stresses, and our own scripts fit the constants to them. Outside our DFT code they also relax the atoms, and they correct VASP's stress for its cutoff."}, "notes": ["VASP strained the relaxed crystal, in vdW-DF-cx."], "values": {"bulk_modulus_in_GPa": 199, "shear_modulus_in_GPa": 120, "Young's_modulus_in_GPa": 299}, "structure": {"cell": {"a": 3.12, "c": 4.998}, "sites": [["Al", "2b", "1/3", "2/3", 0], ["N", "2b", "1/3", "2/3", 0.3818]], "relaxed_in": "vdW-DF-cx", "starting_structure": "a measured one from the Crystallography Open Database"}, "notes_on_the_results": {"notes": ["Elastic constants in GPa (atoms relaxed under strains of about 1%, x along a and y in the plane of a and b): C₁₁ = 378, C₁₂ = 135, C₁₃ = 104, C₃₃ = 355, C₄₄ = 111.", "A polycrystal, by Hill's mean: bulk modulus 199 GPa, shear modulus 120 GPa, Young's modulus 299 GPa, Poisson's ratio 0.25."]}, "run_times": {"this_calculation": ["The learned potential PET-OMat, finite-difference Hessian to precondition DFT's relaxation, 4 runs (4 atoms): 10 to 13 s each on 4 vCPUs (AMD EPYC), summing to 46 s.", "VASP, vdW-DF-cx relaxation in a fixed cell for the elastic constants, 4 runs (4 atoms, 486 k-points): from 22 s to 46 s (both of those: 3 steps) on 16 vCPUs, summing to 2.1 min.", "Together these used 37 vCPU-minutes."]}}